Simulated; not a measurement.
{"material": "Ga on BeTe(001)", "family": "semiconductors under one contact", "design": {"semiconductor": "BeTe", "face": "(001)", "contact": "Ga"}, "name": "Ga on BeTe(001)", "semiconductor": "BeTe", "semiconductor_face": "(001)", "contact": "Ga", "contact_structure": "α-gallium", "contact_space_group": "Cmce", "spin": "none, so any magnetic order is left out", "terminating_element": null, "segregated_element": null, "method": "Periodic cells of alternating semiconductor and contact, each with two interfaces and its own orientation of the contact, which takes the strain. The learned potential PET-MAD chose each cell's endings and arrangement. Our DFT code then relaxed all but the semiconductor's middle in r²SCAN (PAW, 480 eV). A barrier joins r²SCAN's Fermi level to the bulk's HSE06 band edges through the electrostatic potential in that middle, with spin–orbit coupling in the valence edge. It and the interface energy are means of the cell's two interfaces. The interface energy is against the bulk semiconductor and the strained contact, whose strain energy is the learned potential's, at the chemical potentials given, which are in the middle of any range that is left free, and against the pure element for any added atoms. That with no reservoir has each cell at the potentials that favour it least, of those that the two crystals allow. A relaxation has settled once its forces are under 0.12 eV/Å and the next step promises under 0.03 eV, or once they are under 0.35 eV/Å and two steps have gained under 0.03 eV.", "check_against_measurements": {"summary": "The calculated electron barriers were compared with 84 published values, for cleanly laid metals and a few silicides on 16 semiconductors, and their difference between two semiconductors under one contact was 0.42 eV off (root mean square), or 0.38 eV without two partly finished cases. Diamond, SiC, GaN and ZnO were then set aside, as their barriers had been 0.6 to 1.2 eV off in separate checks of changing the contact, and on the other eleven it was 0.30 eV off, against 0.58 eV for predicting none, with barriers that were 0.16 eV too low on average, and nearly 0.4 eV on ZnS, ZnTe and CdTe. The difference between two contacts on one III–V crystal was worse than predicting none, and so was that between two nitrides or other such compounds on Si or Ge. On Ge, counting a later comparison, six of the seven contacts that were calculated under 0.35 eV measure 0.49 to 0.60. The ordered alloys, InAs, GaSb, AlSb, AlP, BP, BAs, BeTe, CdSe, the polar faces of CdS, compound contacts on any of these but Si and Ge, hole barriers, interface energies and the effect of changing the face are unchecked.", "properties": {"electron barrier": {"bar": "missed, with an error in a change of 0.42 eV, against a bar of 0.40 and 1.50 for predicting no change, once two partly finished cases are counted", "least_change_taken_as_resolved": "0.45 eV"}}, "failed": {"a barrier's change between two contacts on one III–V crystal": "an error in a change of 0.22 eV, against a bar of 0.40 and 0.17 for predicting no change", "a barrier's change between two nitrides or other such compounds on Si or Ge": "an error in a change of 0.36 eV, against a bar of 0.40 and 0.26 for predicting no change"}}, "notes": ["every interface is clean and at 0 K; the search lets the outer 3 to 4 Å of each crystal mix, which for a reactive metal can take up most or all of the contact, as that may be only 11 Å thick", "the search is short and can miss the lowest arrangement, and the barriers have no image lowering or band bending", "the k-mesh is shifted to leave out the zone's centre, so states at a band's very edge aren't sampled; a negative barrier means that the Fermi level lies in the band, and its size is rough", "VASP supplied the band edges' small steps from the k-mesh to the true extrema, and the spin–orbit shift"], "caution": "Some of these results are doubtful; see the notes after them.", "electron_barrier_eV": 1.64, "hole_barrier_eV": 0.77, "hse06_band_gap_eV": 2.41, "interface_energy_J_per_m2": 0.58, "interface_energy_with_no_reservoir_J_per_m2": 0.84, "values_are": "means over the cells", "cells_without_a_result": 0, "barrier_standard_error_eV": 0.11, "barrier_standard_error_is": "from these cells' scatter", "chemical_potentials_against_the_elements_eV": {"Be": -0.47, "Te": -0.47, "Ga": 0.0}, "cells": [{"contact_face": "(110)", "contact_strains_percent": [1.6, -1.1], "area_angstrom2": 80.1, "formula": "Be40Ga58Te46", "electron_barrier_eV": 1.53, "hole_barrier_eV": 0.88, "interface_energy_J_per_m2": 0.5, "k_mesh": [4, 4, 1], "largest_force_eV_per_angstrom": 0.067, "relaxation_settled": true, "thickest_mixed_layer_angstrom": 1.4, "contact_atoms": 58, "contact_atoms_over_3.6_angstrom_from_the_semiconductors": 45, "structure_from_the_learned_potential": {"lattice_angstrom": [[4.002, 8.005, 0.0], [-8.005, 4.002, 0.0], [-2.568, -0.309, 40.111]], "species": ["Ga", "Ga", "Ga", "Ga", "Ga", "Ga", "Ga", "Ga", "Te", "Ga", "Ga", "Ga", "Ga", "Ga", "Ga", "Te", "Te", "Te", "Te", "Te", "Be", "Be", "Be", "Be", "Be", "Te", "Te", "Te", "Te", "Te", "Be", "Be", "Be", "Be", "Be", "Te", "Te", "Te", "Te", "Te", "Be", "Be", "Be", "Be", "Be", "Te", "Te", "Te", "Te", "Te", "Be", "Be", "Be", "Be", "Be", "Te", "Te", "Te", "Te", "Te", "Be", "Be", "Be", "Be", "Be", "Te", "Te", "Te", "Te", "Te", "Be", "Be", "Be", "Be", "Be", "Te", "Te", "Te", "Te", "Te", "Be", "Be", "Be", "Be", "Be", "Te", "Te", "Te", "Te", "Te", "Be", "Be", "Be", "Be", "Be", "Te", "Te", "Te", "Te", "Te", "Ga", "Ga", "Ga", "Ga", "Ga", "Ga", "Ga", "Ga", "Ga", "Ga", "Ga", "Ga", "Ga", "Ga", "Ga", "Ga", "Ga", "Ga", "Ga", "Ga", "Ga", "Ga", "Ga", "Ga", "Ga", "Ga", "Ga", "Ga", "Ga", "Ga", "Ga", "Ga", "Ga", "Ga", "Ga", "Ga", "Ga", "Ga", "Ga", "Ga", "Ga", "Ga", "Ga", "Ga"], "cartesian_positions_angstrom": [[0.054, 4.205, -16.296], [1.187, 8.132, -16.166], [-2.743, 10.02, -15.925], [-2.493, 5.965, -15.447], [-4.969, 6.091, -15.953], [2.723, 6.217, -15.405], [-1.297, 8.215, -14.825], [-6.418, 4.347, -14.492], [-2.038, 3.567, -14.212], [-6.07, 7.956, -14.493], [-3.712, 8.009, -13.489], [0.799, 8.137, -13.254], [3.415, 8.116, -13.198], [-4.423, 3.958, -12.984], [0.212, 3.881, -12.794], [0.045, 6.107, -11.393], [-3.992, 6.061, -11.371], [-3.99, 10.009, -11.461], [-0.017, 9.95, -11.262], [-0.028, 1.899, -11.118], [2.045, 5.986, -9.976], [-1.998, 6.019, -9.966], [-2.063, 9.99, -9.94], [-5.942, 5.988, -9.871], [-2.051, 2.04, -9.81], [-5.989, 8.014, -8.509], [-2.023, 7.998, -8.518], [-5.982, 3.975, -8.492], [1.998, 7.979, -8.492], [-1.994, 4.055, -8.486], [0.007, -0.001, -7.071], [0.014, 4.014, -7.074], [-4.005, 8.006, -7.066], [-0.012, 7.993, -7.078], [-3.995, 4.005, -7.057], [0.005, 9.998, -5.668], [-4.007, 6.004, -5.659], [-3.999, 10.007, -5.662], [0.002, 2.005, -5.672], [-0.001, 6.003, -5.66], [2.001, 6.004, -4.245], [-2.001, 2.001, -4.245], [-2.001, 6.004, -4.245], [-2.001, 10.006, -4.245], [-6.004, 6.004, -4.245], [2.001, 8.005, -2.83], [-2.001, 4.002, -2.83], [-2.001, 8.005, -2.83], [-6.004, 4.002, -2.83], [-6.004, 8.005, -2.83], [-4.002, 8.005, -1.415], [0.0, 0.0, -1.415], [0.0, 4.002, -1.415], [0.0, 8.005, -1.415], [-4.002, 4.002, -1.415], [-4.002, 10.006, 0.0], [0.0, 2.001, 0.0], [0.0, 6.004, 0.0], [0.0, 10.006, 0.0], [-4.002, 6.004, 0.0], [-2.001, 6.004, 1.415], [-2.001, 10.006, 1.415], [-6.004, 6.004, 1.415], [2.001, 6.004, 1.415], [-2.001, 2.001, 1.415], [-2.001, 8.005, 2.83], [-6.004, 4.002, 2.83], [-6.004, 8.005, 2.83], [2.001, 8.005, 2.83], [-2.001, 4.002, 2.83], [0.0, 4.002, 4.245], [0.0, 8.005, 4.245], [-4.002, 4.002, 4.245], [-4.002, 8.005, 4.245], [4.002, 8.005, 4.245], [-0.007, 6.006, 5.658], [-0.0, 10.007, 5.664], [-4.005, 6.004, 5.67], [-3.998, 10.003, 5.662], [-0.0, 1.996, 5.658], [1.996, 6.008, 7.053], [-1.999, 2.004, 7.067], [-2.0, 10.006, 7.078], [-6.011, 5.995, 7.075], [-2.002, 6.01, 7.078], [2.02, 8.002, 8.478], [1.953, 4.009, 8.47], [-1.997, 8.009, 8.509], [-1.996, 4.002, 8.507], [-5.992, 3.995, 8.516], [-4.069, 8.007, 9.84], [0.048, 8.026, 9.919], [-3.987, 3.956, 9.923], [-7.992, 4.059, 9.92], [-0.006, 3.977, 9.958], [-4.016, 6.02, 11.252], [-4.072, 9.987, 11.266], [-0.028, 6.044, 11.362], [-3.886, 1.976, 11.363], [-0.173, 2.004, 11.358], [-1.993, 9.327, 12.835], [-2.095, 6.8, 12.976], [-6.09, 5.788, 12.938], [1.985, 6.033, 13.231], [-2.684, 1.603, 14.088], [-6.674, 3.575, 14.27], [1.651, 3.881, 14.711], [-0.885, 3.3, 14.715], [-2.268, 5.59, 15.124], [2.898, 7.769, 14.947], [-0.992, 9.708, 15.218], [-4.94, 5.532, 15.246], [-7.389, 5.664, 16.385], [-3.272, 3.443, 16.284], [-5.48, 9.762, 16.421], [-1.492, 7.654, 16.488], [-5.951, 3.463, 16.983], [-1.887, 1.334, 17.089], [-4.097, 7.548, 16.798], [-0.025, 5.438, 16.841], [-3.55, 9.977, 18.289], [0.429, 7.93, 18.309], [-5.458, 6.025, 18.336], [-1.467, 3.919, 18.249], [-2.154, 7.861, 19.02], [1.892, 5.891, 19.062], [-4.08, 3.843, 18.933], [-0.037, 1.816, 19.031], [-4.274, 11.668, 20.292], [-0.32, 9.689, 20.207], [-6.407, 7.708, 20.247], [-2.441, 5.647, 20.15], [-2.824, 9.58, 20.893], [1.105, 7.554, 20.972], [-4.949, 5.654, 21.026], [-0.978, 3.525, 20.937], [-4.518, 8.247, 22.161], [-0.583, 6.005, 22.018], [-6.398, 4.066, 22.305], [-2.495, 1.915, 22.175], [-3.153, 6.189, 22.914], [0.872, 4.004, 22.906], [-0.976, 10.099, 22.985], [3.033, 7.95, 22.911]]}, "structure_relaxed_in_r2scan": {"lattice_angstrom": [[4.002, 8.005, 0.0], [-8.005, 4.002, 0.0], [-2.565, -0.312, 40.162]], "species": ["Ga", "Ga", "Ga", "Ga", "Ga", "Ga", "Ga", "Ga", "Te", "Ga", "Ga", "Ga", "Ga", "Ga", "Ga", "Te", "Te", "Te", "Te", "Te", "Be", "Be", "Be", "Be", "Be", "Te", "Te", "Te", "Te", "Te", "Be", "Be", "Be", "Be", "Be", "Te", "Te", "Te", "Te", "Te", "Be", "Be", "Be", "Be", "Be", "Te", "Te", "Te", "Te", "Te", "Be", "Be", "Be", "Be", "Be", "Te", "Te", "Te", "Te", "Te", "Be", "Be", "Be", "Be", "Be", "Te", "Te", "Te", "Te", "Te", "Be", "Be", "Be", "Be", "Be", "Te", "Te", "Te", "Te", "Te", "Be", "Be", "Be", "Be", "Be", "Te", "Te", "Te", "Te", "Te", "Be", "Be", "Be", "Be", "Be", "Te", "Te", "Te", "Te", "Te", "Ga", "Ga", "Ga", "Ga", "Ga", "Ga", "Ga", "Ga", "Ga", "Ga", "Ga", "Ga", "Ga", "Ga", "Ga", "Ga", "Ga", "Ga", "Ga", "Ga", "Ga", "Ga", "Ga", "Ga", "Ga", "Ga", "Ga", "Ga", "Ga", "Ga", "Ga", "Ga", "Ga", "Ga", "Ga", "Ga", "Ga", "Ga", "Ga", "Ga", "Ga", "Ga", "Ga", "Ga"], "cartesian_positions_angstrom": [[0.081, 4.248, -16.312], [1.216, 8.123, -16.226], [-2.727, 10.044, -15.928], [-2.426, 5.909, -15.439], [-4.897, 6.111, -15.998], [2.718, 6.171, -15.463], [-1.33, 8.193, -14.833], [-6.432, 4.401, -14.471], [-2.039, 3.54, -14.193], [-6.065, 7.944, -14.525], [-3.717, 8.016, -13.455], [0.782, 8.133, -13.249], [3.389, 8.111, -13.188], [-4.424, 3.972, -12.986], [0.24, 3.868, -12.79], [0.034, 6.095, -11.372], [-4.004, 6.065, -11.349], [-4.005, 10.016, -11.443], [-0.018, 9.956, -11.26], [-0.026, 1.891, -11.113], [2.03, 5.987, -9.964], [-2.006, 6.01, -9.949], [-2.058, 9.997, -9.934], [-5.95, 5.984, -9.855], [-2.049, 2.037, -9.809], [-5.997, 8.014, -8.496], [-2.026, 8.0, -8.507], [-5.985, 3.975, -8.476], [1.992, 7.979, -8.483], [-1.998, 4.045, -8.468], [0.001, -0.002, -7.074], [0.01, 4.012, -7.073], [-4.007, 8.003, -7.073], [-0.012, 7.995, -7.081], [-3.998, 4.004, -7.056], [0.004, 9.998, -5.661], [-4.007, 6.006, -5.654], [-4.0, 10.005, -5.659], [0.001, 2.003, -5.665], [-0.003, 6.006, -5.656], [2.001, 6.004, -4.245], [-2.001, 2.001, -4.245], [-2.001, 6.004, -4.245], [-2.001, 10.006, -4.245], [-6.004, 6.004, -4.245], [2.001, 8.005, -2.83], [-2.001, 4.002, -2.83], [-2.001, 8.005, -2.83], [-6.004, 4.002, -2.83], [-6.004, 8.005, -2.83], [-4.002, 8.005, -1.415], [0.0, 0.0, -1.415], [0.0, 4.002, -1.415], [0.0, 8.005, -1.415], [-4.002, 4.002, -1.415], [-4.002, 10.006, 0.0], [0.0, 2.001, 0.0], [0.0, 6.004, 0.0], [0.0, 10.006, 0.0], [-4.002, 6.004, 0.0], [-2.001, 6.004, 1.415], [-2.001, 10.006, 1.415], [-6.004, 6.004, 1.415], [2.001, 6.004, 1.415], [-2.001, 2.001, 1.415], [-2.001, 8.005, 2.83], [-6.004, 4.002, 2.83], [-6.004, 8.005, 2.83], [2.001, 8.005, 2.83], [-2.001, 4.002, 2.83], [0.0, 4.002, 4.245], [0.0, 8.005, 4.245], [-4.002, 4.002, 4.245], [-4.002, 8.005, 4.245], [4.002, 8.005, 4.245], [-0.007, 6.005, 5.654], [-0.0, 10.006, 5.661], [-4.004, 6.003, 5.666], [-3.997, 10.004, 5.658], [0.0, 1.996, 5.655], [1.997, 6.004, 7.053], [-1.998, 2.001, 7.07], [-1.998, 9.998, 7.081], [-6.011, 5.99, 7.076], [-2.001, 6.006, 7.081], [2.016, 7.997, 8.466], [1.953, 4.007, 8.46], [-1.992, 8.001, 8.503], [-1.996, 3.998, 8.495], [-5.992, 3.989, 8.504], [-4.065, 7.994, 9.829], [0.049, 8.021, 9.91], [-3.985, 3.955, 9.916], [-7.996, 4.045, 9.901], [-0.007, 3.963, 9.943], [-4.026, 6.014, 11.255], [-4.085, 9.968, 11.244], [-0.029, 6.035, 11.349], [-3.876, 1.976, 11.353], [-0.18, 1.989, 11.33], [-2.003, 9.364, 12.823], [-2.089, 6.819, 12.975], [-6.102, 5.787, 12.918], [1.98, 6.0, 13.224], [-2.664, 1.584, 14.08], [-6.652, 3.597, 14.241], [1.541, 3.803, 14.636], [-0.992, 3.395, 14.661], [-2.365, 5.639, 15.149], [2.911, 7.721, 14.938], [-0.952, 9.69, 15.199], [-4.98, 5.565, 15.289], [-7.414, 5.707, 16.354], [-3.232, 3.41, 16.297], [-5.453, 9.682, 16.352], [-1.454, 7.65, 16.481], [-5.898, 3.443, 16.946], [-1.856, 1.29, 17.078], [-4.034, 7.558, 16.89], [0.024, 5.486, 16.96], [-3.575, 10.025, 18.247], [0.395, 7.942, 18.31], [-5.494, 6.022, 18.314], [-1.483, 3.929, 18.242], [-2.205, 7.868, 19.038], [1.866, 5.92, 19.053], [-4.093, 3.838, 18.927], [-0.076, 1.823, 19.024], [-4.248, 11.671, 20.287], [-0.29, 9.677, 20.172], [-6.337, 7.723, 20.253], [-2.4, 5.65, 20.16], [-2.791, 9.606, 20.86], [1.14, 7.542, 21.033], [-4.933, 5.652, 21.025], [-0.966, 3.504, 20.966], [-4.431, 8.34, 22.218], [-0.576, 5.982, 22.054], [-6.41, 4.096, 22.325], [-2.543, 1.936, 22.208], [-3.166, 6.188, 22.911], [0.92, 3.963, 22.876], [-1.014, 10.092, 22.946], [3.02, 7.991, 22.963]]}}, {"contact_face": "(010)", "contact_strains_percent": [0.1, -1.1], "area_angstrom2": 80.1, "formula": "Be40Ga58Te45", "electron_barrier_eV": 1.75, "hole_barrier_eV": 0.65, "interface_energy_J_per_m2": 0.67, "k_mesh": [4, 4, 1], "largest_force_eV_per_angstrom": 0.043, "relaxation_settled": true, "thickest_mixed_layer_angstrom": 0.0, "contact_atoms": 58, "contact_atoms_over_3.6_angstrom_from_the_semiconductors": 47, "structure_from_the_learned_potential": {"lattice_angstrom": [[4.002, 8.005, 0.0], [-8.005, 4.002, 0.0], [2.224, 0.673, 39.534]], "species": ["Ga", "Ga", "Ga", "Ga", "Ga", "Ga", "Ga", "Ga", "Ga", "Ga", "Ga", "Ga", "Ga", "Ga", "Te", "Te", "Te", "Te", "Te", "Be", "Be", "Be", "Be", "Be", "Te", "Te", "Te", "Te", "Te", "Be", "Be", "Be", "Be", "Be", "Te", "Te", "Te", "Te", "Te", "Be", "Be", "Be", "Be", "Be", "Te", "Te", "Te", "Te", "Te", "Be", "Be", "Be", "Be", "Be", "Te", "Te", "Te", "Te", "Te", "Be", "Be", "Be", "Be", "Be", "Te", "Te", "Te", "Te", "Te", "Be", "Be", "Be", "Be", "Be", "Te", "Te", "Te", "Te", "Te", "Be", "Be", "Be", "Be", "Be", "Te", "Te", "Te", "Te", "Te", "Be", "Be", "Be", "Be", "Be", "Te", "Te", "Te", "Te", "Te", "Ga", "Ga", "Ga", "Ga", "Ga", "Ga", "Ga", "Ga", "Ga", "Ga", "Ga", "Ga", "Ga", "Ga", "Ga", "Ga", "Ga", "Ga", "Ga", "Ga", "Ga", "Ga", "Ga", "Ga", "Ga", "Ga", "Ga", "Ga", "Ga", "Ga", "Ga", "Ga", "Ga", "Ga", "Ga", "Ga", "Ga", "Ga", "Ga", "Ga", "Ga", "Ga", "Ga", "Ga"], "cartesian_positions_angstrom": [[-2.313, 1.662, -15.462], [-0.156, 5.843, -15.382], [-7.732, 4.212, -14.948], [-3.306, 9.365, -14.879], [-3.145, 6.524, -14.953], [-5.708, 5.813, -14.861], [-5.292, 3.102, -14.904], [-5.639, 8.393, -14.544], [-0.768, 8.328, -14.794], [-1.884, 4.057, -14.55], [0.252, 4.009, -13.174], [-3.901, 4.073, -13.056], [0.676, 8.032, -12.815], [3.144, 7.939, -12.794], [-4.024, 9.851, -11.419], [-4.014, 6.156, -11.426], [-0.006, 2.028, -11.316], [0.01, 5.952, -11.259], [-3.976, 2.052, -11.205], [-2.083, 5.993, -9.944], [-2.082, 10.028, -9.94], [-5.94, 5.967, -9.948], [2.063, 5.951, -9.909], [-1.981, 2.069, -9.835], [-2.014, 8.008, -8.526], [-6.01, 3.998, -8.506], [2.024, 7.999, -8.509], [-5.996, 7.967, -8.49], [-1.999, 4.045, -8.454], [0.002, 8.007, -7.1], [-3.998, 7.997, -7.072], [-4.016, 4.003, -7.067], [-8.002, 4.005, -7.072], [0.014, 4.009, -7.06], [-0.001, 10.0, -5.669], [-4.003, 6.002, -5.655], [-4.0, 10.003, -5.664], [-0.0, 2.001, -5.658], [0.006, 6.013, -5.665], [2.001, 6.004, -4.245], [-2.001, 2.001, -4.245], [-2.001, 6.004, -4.245], [-2.001, 10.006, -4.245], [-6.004, 6.004, -4.245], [2.001, 8.005, -2.83], [-2.001, 4.002, -2.83], [-2.001, 8.005, -2.83], [-6.004, 4.002, -2.83], [-6.004, 8.005, -2.83], [-4.002, 8.005, -1.415], [0.0, 0.0, -1.415], [0.0, 4.002, -1.415], [0.0, 8.005, -1.415], [-4.002, 4.002, -1.415], [-4.002, 10.006, 0.0], [0.0, 2.001, 0.0], [0.0, 6.004, 0.0], [0.0, 10.006, 0.0], [-4.002, 6.004, 0.0], [-2.001, 6.004, 1.415], [-2.001, 10.006, 1.415], [-6.004, 6.004, 1.415], [2.001, 6.004, 1.415], [-2.001, 2.001, 1.415], [-2.001, 8.005, 2.83], [-6.004, 4.002, 2.83], [-6.004, 8.005, 2.83], [2.001, 8.005, 2.83], [-2.001, 4.002, 2.83], [0.0, 4.002, 4.245], [0.0, 8.005, 4.245], [-4.002, 4.002, 4.245], [-4.002, 8.005, 4.245], [4.002, 8.005, 4.245], [-0.013, 6.004, 5.661], [-0.0, 10.007, 5.662], [-3.998, 5.998, 5.665], [-3.999, 10.007, 5.661], [-0.005, 1.996, 5.652], [1.993, 6.017, 7.057], [-6.011, 5.98, 7.06], [-2.002, 2.015, 7.075], [-1.998, 10.005, 7.082], [-2.005, 5.998, 7.101], [1.966, 3.994, 8.43], [2.021, 8.021, 8.483], [-1.995, 8.01, 8.509], [-2.02, 3.989, 8.534], [-5.997, 3.992, 8.52], [-4.07, 7.974, 9.844], [0.009, 3.954, 9.91], [0.046, 8.039, 9.906], [-0.001, 0.035, 9.94], [-4.013, 4.014, 9.986], [0.062, 6.01, 11.253], [-4.086, 9.947, 11.254], [-4.115, 6.051, 11.312], [0.152, 2.003, 11.361], [-0.012, 9.983, 11.41], [-1.971, 6.676, 12.896], [-2.145, 9.212, 12.974], [-1.86, 2.171, 13.105], [1.968, 6.007, 13.285], [-1.984, 4.351, 14.358], [-6.781, 5.322, 14.433], [0.754, 3.929, 14.549], [2.664, 8.17, 14.527], [-4.25, 5.73, 14.307], [-2.894, 10.731, 14.79], [-0.243, 6.464, 15.062], [-4.467, 8.362, 14.898], [-0.905, 8.106, 16.901], [-4.767, 10.173, 16.844], [-2.86, 4.136, 16.735], [-6.925, 6.208, 16.917], [-3.278, 6.826, 16.836], [0.943, 4.861, 17.019], [-5.277, 2.772, 16.755], [-1.206, 0.78, 16.968], [-1.271, 5.739, 18.364], [-5.232, 7.668, 18.518], [-3.28, 1.777, 18.28], [-7.263, 3.68, 18.447], [1.1, 7.086, 18.478], [-2.915, 9.022, 18.407], [-0.923, 3.104, 18.397], [-4.922, 5.008, 18.217], [-1.904, 6.011, 20.797], [-5.867, 8.097, 20.905], [-3.879, 2.085, 20.728], [-7.84, 4.015, 20.86], [-4.268, 4.752, 20.638], [-0.219, 2.743, 20.834], [-2.232, 8.73, 20.764], [1.815, 6.711, 20.879], [-2.276, 3.811, 22.242], [-6.137, 5.759, 22.236], [-0.234, 7.816, 22.181], [-4.097, 9.801, 22.422], [0.116, 5.101, 22.371], [-3.8, 7.17, 22.266], [-1.871, 1.107, 22.224], [-5.753, 3.128, 22.339]]}, "structure_relaxed_in_r2scan": {"lattice_angstrom": [[4.002, 8.005, 0.0], [-8.005, 4.002, 0.0], [2.299, 0.847, 39.638]], "species": ["Ga", "Ga", "Ga", "Ga", "Ga", "Ga", "Ga", "Ga", "Ga", "Ga", "Ga", "Ga", "Ga", "Ga", "Te", "Te", "Te", "Te", "Te", "Be", "Be", "Be", "Be", "Be", "Te", "Te", "Te", "Te", "Te", "Be", "Be", "Be", "Be", "Be", "Te", "Te", "Te", "Te", "Te", "Be", "Be", "Be", "Be", "Be", "Te", "Te", "Te", "Te", "Te", "Be", "Be", "Be", "Be", "Be", "Te", "Te", "Te", "Te", "Te", "Be", "Be", "Be", "Be", "Be", "Te", "Te", "Te", "Te", "Te", "Be", "Be", "Be", "Be", "Be", "Te", "Te", "Te", "Te", "Te", "Be", "Be", "Be", "Be", "Be", "Te", "Te", "Te", "Te", "Te", "Be", "Be", "Be", "Be", "Be", "Te", "Te", "Te", "Te", "Te", "Ga", "Ga", "Ga", "Ga", "Ga", "Ga", "Ga", "Ga", "Ga", "Ga", "Ga", "Ga", "Ga", "Ga", "Ga", "Ga", "Ga", "Ga", "Ga", "Ga", "Ga", "Ga", "Ga", "Ga", "Ga", "Ga", "Ga", "Ga", "Ga", "Ga", "Ga", "Ga", "Ga", "Ga", "Ga", "Ga", "Ga", "Ga", "Ga", "Ga", "Ga", "Ga", "Ga", "Ga"], "cartesian_positions_angstrom": [[-2.277, 1.51, -15.402], [0.065, 5.682, -15.317], [-7.727, 4.286, -14.961], [-3.256, 9.42, -15.024], [-3.093, 6.429, -15.078], [-5.673, 5.888, -15.053], [-5.322, 3.192, -14.905], [-5.479, 8.383, -14.302], [-0.89, 8.102, -14.749], [-1.862, 3.97, -14.567], [0.266, 4.064, -13.115], [-3.889, 4.018, -13.037], [0.646, 8.059, -12.798], [3.111, 7.976, -12.803], [-4.062, 9.882, -11.393], [-4.005, 6.138, -11.44], [0.001, 2.042, -11.317], [-0.019, 5.988, -11.227], [-3.986, 2.058, -11.176], [-2.107, 6.001, -9.926], [-2.108, 10.039, -9.921], [-5.928, 5.972, -9.953], [2.047, 5.975, -9.882], [-1.974, 2.079, -9.827], [-2.034, 8.018, -8.514], [-6.019, 4.011, -8.497], [2.017, 8.014, -8.492], [-6.002, 7.973, -8.49], [-2.006, 4.05, -8.444], [-0.008, 8.015, -7.098], [-4.01, 8.001, -7.07], [-4.022, 4.006, -7.065], [-8.008, 4.011, -7.065], [0.01, 4.011, -7.062], [-0.006, 10.004, -5.665], [-4.006, 6.005, -5.654], [-4.004, 10.007, -5.66], [-0.002, 2.007, -5.653], [0.004, 6.018, -5.665], [2.001, 6.004, -4.245], [-2.001, 2.001, -4.245], [-2.001, 6.004, -4.245], [-2.001, 10.006, -4.245], [-6.004, 6.004, -4.245], [2.001, 8.005, -2.83], [-2.001, 4.002, -2.83], [-2.001, 8.005, -2.83], [-6.004, 4.002, -2.83], [-6.004, 8.005, -2.83], [-4.002, 8.005, -1.415], [0.0, 0.0, -1.415], [0.0, 4.002, -1.415], [0.0, 8.005, -1.415], [-4.002, 4.002, -1.415], [-4.002, 10.006, 0.0], [0.0, 2.001, 0.0], [0.0, 6.004, 0.0], [0.0, 10.006, 0.0], [-4.002, 6.004, 0.0], [-2.001, 6.004, 1.415], [-2.001, 10.006, 1.415], [-6.004, 6.004, 1.415], [2.001, 6.004, 1.415], [-2.001, 2.001, 1.415], [-2.001, 8.005, 2.83], [-6.004, 4.002, 2.83], [-6.004, 8.005, 2.83], [2.001, 8.005, 2.83], [-2.001, 4.002, 2.83], [0.0, 4.002, 4.245], [0.0, 8.005, 4.245], [-4.002, 4.002, 4.245], [-4.002, 8.005, 4.245], [4.002, 8.005, 4.245], [-0.017, 6.004, 5.657], [-0.006, 10.005, 5.658], [-4.005, 5.998, 5.659], [-4.005, 10.005, 5.655], [-0.008, 1.996, 5.649], [1.988, 6.008, 7.05], [-6.015, 5.979, 7.055], [-2.005, 2.006, 7.066], [-2.007, 9.996, 7.073], [-2.014, 5.993, 7.089], [1.958, 3.992, 8.423], [2.008, 8.011, 8.467], [-2.013, 8.001, 8.496], [-2.027, 3.983, 8.508], [-6.014, 3.985, 8.495], [-4.082, 7.973, 9.833], [-0.011, 3.938, 9.887], [0.031, 8.017, 9.881], [-0.015, 0.042, 9.913], [-4.026, 3.986, 9.938], [0.065, 6.003, 11.252], [-4.08, 9.949, 11.248], [-4.12, 6.013, 11.262], [0.152, 2.003, 11.327], [-0.034, 9.962, 11.385], [-1.99, 6.643, 12.867], [-2.147, 9.172, 12.972], [-1.879, 2.179, 13.044], [2.003, 6.008, 13.283], [-2.007, 4.343, 14.337], [-6.842, 5.346, 14.578], [0.699, 3.94, 14.545], [2.612, 8.208, 14.55], [-4.34, 5.676, 14.142], [-2.831, 10.722, 14.824], [-0.18, 6.49, 15.058], [-4.358, 8.278, 14.818], [-0.912, 8.145, 16.855], [-4.701, 10.099, 16.803], [-2.873, 4.178, 16.702], [-6.89, 6.212, 16.993], [-3.283, 6.901, 16.834], [0.953, 4.887, 17.0], [-5.264, 2.815, 16.802], [-1.195, 0.743, 16.999], [-1.247, 5.757, 18.32], [-5.236, 7.735, 18.576], [-3.282, 1.684, 18.306], [-7.269, 3.667, 18.514], [1.194, 7.055, 18.512], [-2.926, 9.045, 18.458], [-0.919, 3.098, 18.4], [-4.9, 5.065, 18.269], [-1.841, 6.042, 20.755], [-5.948, 8.098, 20.967], [-3.79, 2.12, 20.747], [-7.872, 4.029, 20.929], [-4.201, 4.744, 20.668], [-0.279, 2.733, 20.878], [-2.185, 8.772, 20.776], [1.818, 6.746, 20.958], [-2.232, 3.909, 22.342], [-6.115, 5.729, 22.254], [-0.208, 7.884, 22.172], [-4.044, 9.744, 22.461], [0.134, 5.206, 22.47], [-3.806, 7.131, 22.166], [-1.817, 1.186, 22.404], [-5.73, 3.111, 22.339]]}}], "notes_on_the_results": {"notes": ["in cells 1 and 2 the two interfaces together are rich in the semiconductor's anions, as the search could choose among a face's endings and add atoms; a real contact with fewer to draw on could have another barrier", "the search could add or remove atoms at the chemical potentials given, as if from a reservoir, and the interface energy includes what that gained; had the two crystals been their only source, with pure elements left over, the same cells would give 0.84 J/m², or less if those elements reacted in turn"]}, "run_times": ["structure search with the learned potential PET-MAD, 2 runs (143 to 144 atoms): 678 to 867 s each on 16 vCPUs (AMD EPYC).", "r²SCAN relaxation in our DFT code, 2 runs (143 to 144 atoms): 194 to 270 s each on 16 vCPUs (AMD EPYC).", "r²SCAN single point in our DFT code (144 atoms): 220 s on 60 vCPUs (AMD EPYC).", "r²SCAN single point in our DFT code (143 atoms): 200 s on 16 vCPUs (AMD EPYC)."]}